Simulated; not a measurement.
{"formula": "SmTiGe", "space_group": "P4/nmm", "property": "orbital make-up of the electronic states", "method": {"name": "r²SCAN, with Löwdin's projections of the states", "program": "our DFT code", "known_error": "In our tests on 61 crystals, our DFT code and VASP agreed within 0.05 eV on a centre and 1 point on a share nine times in ten, but another choice of orbitals often changes a share by 10 to 60% of itself, and typically moves a centre by 0.1 eV, or by 0.3 for an early metal's d and 0.7 for a metal's p."}, "notes": ["Our DFT code projects the states on free atoms' orbitals, made orthogonal by Löwdin's method, and our own script averages over energy, so counts and shares are approximate.", "A shell's centre is the mean energy of the middle 80% of its filled states, over all its element's atoms, and its marks are the means around their 10% and 90% points. Its count includes its share of the bonds, so a formally empty shell has one too.", "Energies are from the Fermi level, and states are counted down to −17 eV. A shell may have gaps between its marks, so its centre is a mean and needn't be a level. Weight in a distant band can pull a mark far out, and the centre too.", "Densities of states are of both spins, and are converged to about 5%, except beside narrow peaks and in dips. Those at the Fermi level are averaged over about 0.1 eV, so beside a steep edge they take in its tail.", "The rest of the states lies in shells that aren't named, such as most elements' outer s, or in no orbital, as between the atoms. Most metals' empty p shells aren't projected on, so their neighbours' counts and shares take in part of that weight.", "The d shell of Sm is wide enough to take in part of the neighbours' states, so its weight in the filled states and at the Fermi level can be too high.", "The remaining notes are on the crystal's structure and ground state.", "A real form can lie above another if it is made at high pressure or temperature. DFT can also misrank two forms, as r²SCAN puts rutile above anatase, and hcp Co above bcc.", "Sm is calculated as trivalent, with its 4f electrons held in the core, so their moment and levels are left out. Its PAW file is pslibrary's, regenerated with an added f projector that was set by agreement with VASP.", "r²SCAN can give a metal moments that are too large, or that the real one lacks, and can choose the wrong order."], "caution": "The crystal's structure or ground state is in some doubt; see the notes after the results.", "values": {"filled_shells": {"Sm 5d": {"electrons_per_atom": 2.2, "centre_eV": -1.59, "lower_mark_eV": -5.8, "upper_mark_eV": -0.2}, "Ti 3d": {"electrons_per_atom": 2.8, "centre_eV": -1.23, "lower_mark_eV": -3.5, "upper_mark_eV": -0.2}, "Ge 4s": {"electrons_per_atom": 1.4, "centre_eV": -8.38, "lower_mark_eV": -8.9, "upper_mark_eV": -7.0}, "Ge 4p": {"electrons_per_atom": 3.2, "centre_eV": -2.18, "lower_mark_eV": -3.6, "upper_mark_eV": -0.9}}, "states_at_the_fermi_level_per_eV_per_atom": 0.61, "mean_states_per_eV_per_atom_in_ranges_from_the_fermi_level": {"−1.5 to 0 eV": 0.83, "−0.3 to 0 eV": 0.96, "0 to 0.3 eV": 0.46, "0 to 1.5 eV": 0.68}, "shares_at_the_fermi_level_percent": {"Ti 3d": 48, "Sm 5d": 38, "Ge 4p": 6, "the rest": 8}, "states_at_the_fermi_level_per_eV_per_atom_of_its_element": {"Sm 5d": 0.7, "Ti 3d": 0.88, "Ge 4s": 0.008, "Ge 4p": 0.1}}, "structure": {"origin_choice": 2, "cell": {"a": 4.078, "c": 7.938}, "sites": [["Sm", "2c", 0.25, 0.25, 0.3498], ["Ti", "2a", 0.75, 0.25, 0], ["Ge", "2c", 0.25, 0.25, 0.7703]], "relaxed_in": "r²SCAN", "starting_structure": "a calculated one from the Materials Project"}, "ground_state": {"method": "r²SCAN", "program": "our DFT code", "energy_above_hull_meV_per_atom": 8, "magnetic_order_without_4f_moments": "ferromagnetic"}, "notes_on_the_results": {"notes": ["Within 1.5 eV of the Fermi level the density of states, per eV and atom and averaged over about 0.1 eV, is highest (1.21) at −0.75 eV. It stays above half of that from −0.97 to +0.03 eV. Within 1.5 eV of the Fermi level it is lowest (0.33) at −1.15 eV.", "The remaining notes are on the crystal's structure and ground state.", "The crystal lies 8 meV per atom above another structure of this formula, a measured one (COD 1521590) in space group I4/mmm.", "A non-collinear magnetic order, of which none was calculated, is likely to be lower."]}, "run_times": {"this_property": ["Our DFT code, r²SCAN single point with density of states (6 atoms, 405 k-points, 2,304-point k-mesh for the density of states, spin-polarised): 27 s on 16 vCPUs (AMD EPYC)."]}}